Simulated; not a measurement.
{"formula": "Li3CeBi2Se6", "space_group": "C2/m", "property": "refractive index and optical absorption", "method": {"name": "r²SCAN by independent particles, moved to HSE06's gap, without excitons, local fields, phonons or spin–orbit coupling", "program": "dft", "known_error": "We have no test on magnets, and in our tests on 54 other crystals with direct gaps over 1.2 eV, it missed the refractive index measured below the gap by 3% on average."}, "notes": ["Spin–orbit coupling, which is left out, splits a partly filled f shell, and may change the gap and this spectrum markedly.", "The onsets share the error of HSE06's gap. We have no test on such magnets, and in our tests on 44 magnetic insulators of 3d metals HSE06 missed the measured gap by 0.7 eV on average.", "Coordinates of k are in the reciprocal axes of the conventional cell.", "The remaining notes are on the crystal's structure and ground state.", "r²SCAN leaves the 4f electron of trivalent Ce at the Fermi level, which can make an insulator a metal. A partly filled 4f shell has several states in r²SCAN, and a calculation can end in one that is up to 0.1 eV per atom above the lowest.", "r²SCAN can choose the wrong magnetic order, or give one to a crystal that really has none."], "caution": "Some of these results are doubtful; see the notes after them.", "values": {"refractive_index_at_long_wavelengths": 2.71, "electronic_permittivity": 7.36, "refractive_index_at_589_nm": 2.89, "refractive_index_at_589_nm_by_polarisation": {"perpendicular to the ab plane": 2.82, "along a": 2.92, "along b": 2.93}, "birefringence_at_long_wavelengths": 0.093, "birefringence_at_589_nm": 0.116, "abbe_number": null, "onset_of_direct_absorption_at_1_per_μm_eV": 3.73, "onset_above_band_gap_eV": 1.34, "onset_of_direct_absorption_at_10_per_μm_eV": 4.17, "direct_absorption_at_589_nm_per_μm": 0, "efficiency_of_an_ideal_solar_cell_0.5_μm_thick_by_direct_absorption_percent": 1.7}, "structure": {"cell": {"a": 7.206, "b": 12.516, "c": 6.995, "beta": 109.61}, "sites": [["Li", "2a", 0, 0, 0], ["Li", "4g", 0, 0.3176, 0], ["Ce", "2d", 0, 0.5, 0.5], ["Bi", "4h", 0, 0.165, 0.5], ["Se", "4i", 0.2469, 0, 0.7619], ["Se", "8j", 0.2463, 0.1684, 0.2394]], "relaxed_in": "r²SCAN", "starting_structure": "a calculated one from the Alexandria database"}, "ground_state": {"method": "r²SCAN", "program": "dft", "energy_above_hull_meV_per_atom": 0, "magnetic_order": "ferromagnetic", "kind_of_order_is_decided_in_this_method": false}, "notes_on_the_results": {"notes": ["Every transition is moved up by 1.55 eV, which makes the least direct gap 2.50 eV, as in HSE06. The band gap in HSE06 is 2.39 eV, and without phonons nothing is absorbed between the two.", "The transition across r²SCAN's least direct gap, at the zone-boundary point k = (0.5, 0.5, −0.5), is forbidden or nearly so: its Kane energy 2|p|²/m is under 0.01 eV. The first transition at that point whose mean Kane energy is 1 eV or more lies 1.78 eV higher.", "Direct absorption that is under 1 per μm, but can still matter in a thick piece, begins at the least direct gap of 2.50 eV.", "The polarisations' onsets lie close together: their spread, from where one reaches 1 per μm to where all do, is 0.02 eV.", "Up to 9 eV, the mean ε₂, smoothed by 0.1 eV, has peaks of 22 at 5.1 eV and 6.2 at 7.9 eV.", "The mean index rises by 0.1498 from 656 to 486 nm, for an Abbe number of 12.6, which doesn't count, since the crystal absorbs at or near those wavelengths.", "Sunlight (AM1.5G) offers 7.6 mA/cm² above the band gap of 2.39 eV, of which a film 500 nm thick on a mirror, with no reflection at its front, absorbs 0.9 by direct transitions. With only the radiative loss of a perfect absorber with that gap, a film's efficiency would be 1.7%. That is as uncertain as the absorption near the edge.", "The shift exceeds the gap that it corrects, so the strength of the absorption near the edge is uncertain. Where that absorption is strong, the index is uncertain too, even at long wavelengths. In a magnet one shift for all transitions is crude, and those within an ion's own shell, which colour many such crystals, are missing. With Bi, spin–orbit coupling could lower the edge by anything from almost nothing to about 1.2 eV, and no value from this spectrum is corrected for that. If p, d or f levels of Bi form a band edge, spin–orbit coupling mixes them, which can brighten a weak or forbidden transition, though not one that parity forbids. r²SCAN misplaces the f levels of Ce, so the transitions from or to them are unreliable.", "The remaining notes are on the crystal's structure and ground state.", "The magnetic order is undecided, since the lowest states are too close to rank with confidence.", "The gap depends on the order: in r²SCAN and on the same k-points, another state, with opposed spins and no net moment, has a gap that is 0.06 eV wider.", "Beside the open 4f shell of trivalent Ce, the gap in r²SCAN usually opens at the 4f levels, and one of this size was typically a third of HSE06's in our tests."]}, "run_times": {"this_property": ["HSE06 single point with band energies (12 atoms, 3×3×3 k-mesh, bands at 8 k-points, spin-polarised): 14 min on 16 vCPUs (Intel Xeon).", "r²SCAN single point with independent-particle optics, 2 runs (12 atoms, 192 k-points, spin-polarised): 3.1 min (1 k-point for the optics, 31 empty bands) and 15 min (67 empty bands, k·p interpolation between the k-points) on 16 vCPUs (Intel Xeon).", "Together these used 8.5 vCPU-hours."]}}